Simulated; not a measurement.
{"formula": "CsCoUSe3", "space_group": "P2_1/m", "property": "relaxed structure and formation energy", "method": {"name": "r²SCAN+rVV10", "program": "dft", "known_error": "On compounds of Pa to Cm in our tests, with or without rVV10, it missed over 50 measured formation enthalpies by 0.07 to 0.08 eV per atom and 147 volumes by 2.2% on average. Its competing phases and elements may have used any of our builds. Put on one zero, their energies agreed within 0.13 meV per atom in nine of ten, but about one magnetic run in fifty ended in another state."}, "notes": ["A learned potential took the relaxation's first steps, and DFT finished it. No distortion of lower symmetry was looked for, except any that an order of spins or orbitals brings, so the crystal may be unstable against one.", "The values with spin–orbit coupling rest on a further run, with no atom moved and the spins started along c. All the others leave it out. With Pa to Cm we haven't tested the coupling's effect on the formation energy against measurement, and it can differ much between functionals and between programs.", "The hull is built from a list of measured and predicted phases of these elements, in the same method. Most of those were relaxed by a learned potential and then loosely by DFT, which in a few left the potential's cell as it was.", "In our tests the cohesive energies of 22 transition metals missed by 0.4 eV per atom on average, and a compound carries its elements' errors in proportion.", "In our tests the cohesive energies of Th to Cm missed by up to 1 eV per atom.", "The states at the Fermi level are averaged over about 0.1 eV.", "A label such as Se1 counts that element's sites, in the structure's order.", "Our list of phases has no other structure of this formula, so none was compared.", "A partly filled 5f shell has several states in r²SCAN, and a calculation can end in one that is up to 0.1 eV per atom above the lowest, with another gap and another ranking of the magnetic orders.", "The moments on uranium are the spins alone, without the orbital moment, which opposes the spin and is usually as large or larger. The real moments on uranium, and their order, may be quite different, or they may vanish.", "Uranium has no stable isotope, so this crystal is radioactive.", "r²SCAN puts the filled 5f levels of uranium too high and the empty ones too low, which can close a gap.", "Without a U, r²SCAN+rVV10 can turn an insulating sulfide or selenide with moments into a metal, as r²SCAN did GaV₄S₈ in our tests, though most such metals had no gap in HSE06 either.", "r²SCAN+rVV10 can give a metal moments that are too large, or that the real one lacks, and can choose the wrong order.", "r²SCAN puts the magnetic metals Cr, Fe and Co too low in energy beside many of their compounds, so this crystal's energy above the hull may be too high."], "values": {"formation_energy_eV_per_atom": -1.234, "energy_above_hull_meV_per_atom": 9, "cohesive_energy_eV_per_atom": 4.55, "band_gap_eV": 0.0, "states_at_fermi_level_per_eV_per_atom": 0.36, "unenhanced_sommerfeld_coefficient_mJ_per_K2_per_mol_of_atoms": 0.85, "density_g_per_cm3": 6.05, "volume_Å3_per_atom": 30.5, "magnetic_order": "antiferromagnetic", "kind_of_order_is_decided_in_this_method": true, "net_moment_μB_per_formula_unit": 0.0, "formation_energy_with_spin_orbit_eV_per_atom": -1.233, "band_gap_with_spin_orbit_eV": 0.0, "states_at_fermi_level_with_spin_orbit_per_eV_per_atom": 0.33, "dimensions_of_bonding": 3, "is_polar": false, "nearest_neighbours_Å": {"Co–Se": 2.45, "U–Se": 2.84, "Cs–Se": 3.6}, "neighbours": {"Cs": "7 Se at 3.60 to 3.65 Å", "Co": "4 Se (1 at 2.45, 2 at 2.46 and 1 at 2.48 Å) and 2 Co at 2.86 Å [CoSe₄ tetrahedron, angles 103 to 114°]", "U": "6 Se (3 at 2.84, 2 at 2.88 and 1 at 2.91 Å) [USe₆ octahedron, angles 85 to 93°]", "Se1": "1 Co at 2.48 Å, 2 U at 2.84 Å and 3 Cs (2 at 3.62 and 1 at 3.65 Å)", "Se2": "3 U (2 at 2.88 and 1 at 2.91 Å) and 2 Cs at 3.61 Å", "Se3": "3 Co (1 at 2.45 and 2 at 2.46 Å), 1 U at 2.84 Å and 2 Cs at 3.60 Å"}, "shortest_distances_of_other_pairs_Å": {"Co–U": 3.33}, "lowest_mixture_of_other_formulas": [{"formula": "Cs2U2Se5", "space_group": "Cmce", "share_of_atoms": 0.75, "formation_energy_eV_per_atom": -1.59, "structure_is_from": "Alexandria"}, {"formula": "Co3Se4", "space_group": "Fd-3m", "share_of_atoms": 0.146, "formation_energy_eV_per_atom": -0.346, "structure_is_from": "the Materials Project"}, {"formula": "Co", "share_of_atoms": 0.104}], "energy_above_that_mixture_meV_per_atom": 9}, "structure": {"cell": {"a": 9.66, "b": 4.118, "c": 9.943, "beta": 112.26}, "sites": [["Cs", "2e", 0.2145, 0.25, 0.2468], ["Co", "2e", 0.0851, 0.25, 0.5953], ["U", "2e", 0.6839, 0.25, 0.1576], ["Se", "2e", 0.1184, 0.25, 0.8549], ["Se", "2e", 0.5255, 0.25, 0.8435], ["Se", "2e", 0.8123, 0.25, 0.4666]], "relaxed_in": "r²SCAN+rVV10", "before_relaxation": {"source": "a calculated one from the Alexandria database", "space_group": "P2_1/m", "cell": {"a": 9.893, "b": 3.987, "c": 10.07, "beta": 115.27}, "sites": [["Cs", "2e", 0.2144, 0.25, 0.247], ["Co", "2e", 0.0827, 0.25, 0.5935], ["U", "2e", 0.6825, 0.25, 0.1614], ["Se", "2e", 0.1229, 0.25, 0.8506], ["Se", "2e", 0.5288, 0.25, 0.8456], ["Se", "2e", 0.8179, 0.25, 0.4677]]}}, "notes_on_the_results": {"notes": ["Through its 4 Se, Co shares edges with 2 Co and 2 U, and corners with 2 Co (Co–Se–Co 114°) and 1 U. Through its 6 Se, U shares edges with 2 Co and 4 U, and a corner with 1 Co. That count leaves out Cs.", "The formation energy is relative to bcc Cs, ferromagnetic fcc Co (lower in r²SCAN+rVV10 than its usual form), α-U and trigonal Se."]}, "run_times": {"relaxation_and_ground_state": ["The learned potential PET-OMat, first guess at the structure, which DFT may not use (12 atoms): 7 s on 4 vCPUs (Intel Xeon).", "r²SCAN+rVV10 single point (12 atoms, 32 k-points, spin-polarised): 79 s on 4 vCPUs (Intel Xeon).", "r²SCAN+rVV10 single point, 22 runs: from 11 s (12 atoms, 120 k-points, light settings) to 2.9 min (24 atoms, 140 k-points, spin-polarised) on 16 vCPUs (Intel Xeon), summing to 27 min.", "r²SCAN+rVV10 relaxation, 6 runs (spin-polarised): from 11 min (24 atoms, 64 k-points, 2 steps) to 35 min (24 atoms, 30 k-points, 7 steps) on 16 vCPUs (Intel Xeon), summing to 1.8 h.", "r²SCAN+rVV10 relaxation (24 atoms, 140 k-points, spin-polarised, 7 steps): 99 min on 32 vCPUs (Intel Xeon).", "r²SCAN+rVV10 single point, 13 runs (spin-polarised): from 73 s (12 atoms, 120 k-points, light settings) to 27 min (24 atoms, 60 k-points, light settings) on 16 vCPUs (Intel Xeon), summing to 63 min.", "r²SCAN+rVV10 single point, with its SCF unconverged (24 atoms, 60 k-points, spin-polarised, light settings): 17 min on 16 vCPUs (Intel Xeon).", "r²SCAN+rVV10 relaxation, with its SCF unconverged (24 atoms, 140 k-points, spin-polarised): 18 min on 16 vCPUs (Intel Xeon).", "r²SCAN+rVV10 single point with band energies (24 atoms, 140 k-points, bands at 102 k-points, spin-polarised): 2.7 min on 16 vCPUs (AMD EPYC).", "r²SCAN+rVV10 single point with density of states (24 atoms, 30 k-points, 240-point k-mesh for the density of states, spin-polarised): 9.8 min on 16 vCPUs (AMD EPYC).", "r²SCAN+rVV10+SOC single point with density of states (24 atoms, 30 k-points, 240-point k-mesh for the density of states): 3.1 min on 16 vCPUs (AMD EPYC).", "Together these used 119 vCPU-hours."]}}